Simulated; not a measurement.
{"material": "amorphous SiO₂/largely crystalline HfO₂ with an oxide layer of 50% Al and 50% Mg, at 3.6×10¹⁴ cations/cm²", "family": "thinner and thicker dipole layers between amorphous silica and largely crystalline hafnia", "design": {"dopant": "Mg", "codopant": "Al", "share": 50, "cations": 4}, "added_cations_1e14_per_cm2": {"Al": 1.81, "Mg": 1.81}, "method": "Learned potentials made this structure. NEP89 quenched the two films, and PET-MAD relaxed them, and then, with every mass set to 25 u, melted the middle of the stack at 5000 K, held it at 3200 K for 4.5 ps, cooled it to 1400 K in 9 ps and then to 100 K, and relaxed it. r²SCAN at 500 eV (PAW, Γ point, dipole correction) then relaxed it for up to 12 steps, towards 0.12 eV/Å. Atoms tagged 0 stayed where the potentials put them, and those tagged 2 moved as one body. The undoped stacks' and crystalline oxides' values were calculated beforehand in the DFT code, with the same PAW files. A threshold shift is the vacuum step of a blank, which is the same stack with a layer of HfO₂, less this stack's. The blank's layer has as many cations as this one. What HSE06 adds to the blank is taken from a blank with eight. No cell was tested for whether bonds still join the silica to the hafnia.", "check_against_measurements": "At this dose the method failed its check. With La, Al and Y, mean shifts from the blank were 0.165 V off, where predicting no shift gives 0.166, though the three came out in the measured order. From the stack with no layer, which wasn't the check's zero, they were 0.05 V off. The measured values were interpolated or scaled from other doses, and the other elements and quantities are unchecked at this one. Measured with Al alone, in other stacks: +40 mV for each 10¹⁴/cm² (Suarez-Segovia et al., IEEE Electron Device Letters), and +0.12 V for 0.56 nm of its oxide (Zheng et al., IEEE Transactions on Electron Devices, 2022). Measured with Mg alone, in other stacks: −0.2 V (Ritzenthaler et al., ICICDT 2015) and −0.5 V (Sato et al., VLSI Symposium 2008), both at unknown doses.", "limits": "There is no silicon channel, gate metal or fixed charge, and the layer was put at the interface by hand. The potentials have no explicit long-range electrostatics. PET-MAD's energies favour large dipoles more than r²SCAN's do, so it probably exaggerates differences between layers. The slab's free faces can set its gap. The melt's height is fixed by an assumed volume for each oxide, which the added thickness mostly repeats.", "note": "This is one small glass. Its step scatters from glass to glass by 0.6 to 1.2 V, depending on the layer, so only the mean of many is a prediction. A state's shares are as the DFT code divides it among the atoms, and another division would give other shares.", "zero_of_the_shifts": "The blank only adds HfO₂ to HfO₂, which should shift nothing, yet its vacuum step lies 0.21 ± 0.05 V from that of the stack with no layer, for an unknown cause. So the zero of these shifts is unsure by about that much, and those from the blank were mostly more negative than the measured ones. This layer's mean shift is negative from the blank and positive from the stack with no layer, so the calculation doesn't show which way it moves a threshold.", "threshold_shift_of_all_cells_V": {"mean": -0.054, "standard_error": 0.075, "cells": 126, "mean_from_the_stack_with_no_layer": 0.156}, "r2SCAN": {"vacuum_step_hafnia_less_silica_eV": -2.707, "slab_gap_eV": 3.175, "highest_filled_state_shares": {"O": 0.96, "Si": 0.03, "Hf": 0.0, "Mg": 0.01, "Al": 0.01}, "lowest_empty_state_shares": {"O": 0.39, "Si": 0.0, "Hf": 0.61, "Mg": 0.0, "Al": 0.0}, "threshold_shift_V": 0.832, "largest_force_left_eV_per_angstrom": 0.381, "dopants": {"Al": {"effective_coordination_number": 4.39, "oxygen_bond_angstrom": 1.81, "share_of_its_oxygens_on_Si": 0.33, "share_of_its_oxygens_on_Hf": 0.67}, "Mg": {"effective_coordination_number": 3.59, "oxygen_bond_angstrom": 2.045, "share_of_its_oxygens_on_Si": 0.67, "share_of_its_oxygens_on_Hf": 0.33}}, "Si_O_Si_bridges": 43, "oxygens_on_one_Si": 10, "O_O_bonds": 0}, "structure_from_the_learned_potentials": {"cell_angstrom": [10.5, 10.5, 28.0], "elements": "O Si Si Si O O O Si O O O Si Si O Si O Si Si Si O Si O O Si O O O Si Si O O O O O Si O O Si O O Si O O O O Si O O Si O O O O Si O Si O O O Si Si O O Si O O O O O O O O Hf O O Hf O O O O Hf O O Hf Hf O Hf O O O Hf O Hf O O O O O Hf O Hf O O O Hf O O Hf O O Hf Hf O O Hf O O O O Hf Hf O O O O Hf O Hf O O Hf O O O Hf O O O Hf O Hf O O Hf Mg O Al O O Al O O Mg", "tags": "111000111110010001101110010110011100010110000011001010110000011100100001212122111212211222111112212121112212111121222211221111222212112222221121111111111", "positions_angstrom": [[4.095, 3.462, 12.698], [3.566, 2.616, 11.437], [6.258, 7.657, 9.51], [1.159, 3.825, 6.266], [6.919, 7.622, 6.281], [6.469, 1.469, 6.503], [10.46, 3.913, 10.088], [8.36, 3.441, 11.926], [9.876, 2.719, 12.27], [7.311, 0.268, 11.516], [5.413, 8.879, 13.732], [8.874, 3.632, 6.591], [10.361, 4.846, 8.766], [1.522, 10.495, 13.522], [3.841, 4.795, 6.07], [1.033, 4.197, 7.852], [7.846, 0.888, 7.18], [7.171, 1.163, 10.223], [4.651, 10.433, 10.11], [4.77, 3.497, 5.67], [7.46, 6.202, 12.109], [10.256, 1.146, 10.444], [1.646, 0.038, 16.277], [8.081, 8.376, 7.165], [1.217, 0.791, 8.502], [8.496, 5.013, 11.622], [1.856, 8.238, 7.683], [2.582, 10.367, 14.868], [0.576, 10.439, 9.693], [8.982, 2.022, 6.884], [10.392, 9.069, 9.135], [3.894, 0.951, 11.271], [5.45, 8.936, 10.216], [6.313, 5.55, 12.972], [2.26, 1.358, 7.4], [3.602, 4.779, 7.669], [3.718, 9.927, 8.893], [9.551, 8.319, 13.464], [2.317, 4.683, 5.477], [7.679, 2.685, 10.668], [1.681, 9.284, 12.291], [7.567, 8.204, 8.725], [1.594, 2.268, 6.251], [10.159, 4.002, 5.64], [4.715, 6.122, 5.748], [6.066, 3.047, 6.554], [6.804, 6.799, 10.746], [5.64, 1.117, 9.664], [0.318, 7.854, 8.159], [0.245, 6.421, 8.932], [0.366, 8.358, 12.467], [8.157, 9.908, 6.624], [1.894, 2.57, 11.378], [4.162, 3.597, 8.611], [8.894, 9.795, 13.525], [4.019, 8.104, 13.659], [7.372, 3.883, 6.029], [3.384, 2.216, 8.212], [7.768, 0.681, 8.766], [3.17, 9.232, 7.517], [5.41, 7.195, 6.758], [4.001, 3.632, 10.198], [5.001, 4.484, 15.202], [0.362, 2.6, 10.941], [5.585, 6.609, 8.273], [2.811, 0.039, 6.623], [1.592, 9.977, 10.849], [9.612, 7.793, 7.038], [8.996, 4.578, 7.914], [4.389, 8.449, 6.826], [5.712, 3.369, 8.126], [3.904, 6.513, 13.682], [4.115, 10.376, 22.094], [3.126, 8.622, 12.345], [5.588, 10.377, 20.709], [3.002, 10.317, 18.381], [2.823, 8.634, 22.466], [8.108, 6.875, 20.515], [9.382, 1.733, 18.37], [4.254, 8.714, 18.971], [0.25, 1.679, 16.95], [8.111, 3.376, 20.516], [2.966, 8.79, 14.848], [4.116, 3.376, 22.097], [6.7, 5.129, 21.001], [1.722, 8.742, 18.58], [0.35, 5.201, 17.397], [5.583, 6.878, 20.707], [0.016, 1.626, 22.517], [0.016, 8.628, 22.52], [5.703, 5.219, 16.805], [1.48, 3.392, 16.949], [8.11, 3.386, 18.385], [4.072, 4.959, 18.114], [4.137, 1.865, 17.785], [2.862, 10.377, 20.508], [5.263, 8.625, 22.522], [9.401, 5.012, 18.77], [9.367, 3.376, 22.097], [4.933, 7.161, 17.157], [1.449, 5.131, 20.995], [1.662, 5.126, 18.907], [7.41, 6.226, 16.613], [9.895, 7.123, 17.555], [1.453, 1.628, 20.994], [0.332, 6.88, 20.704], [9.783, 9.975, 17.357], [6.703, 1.626, 21.002], [4.269, 9.924, 16.869], [1.691, 1.499, 18.777], [0.532, 8.495, 16.654], [8.125, 6.668, 18.368], [5.587, 3.378, 20.71], [6.797, 3.205, 16.76], [1.452, 8.629, 20.993], [0.336, 10.378, 20.703], [0.014, 5.128, 22.52], [5.261, 5.128, 22.523], [6.817, 5.058, 18.854], [2.918, 3.322, 18.388], [9.365, 6.877, 22.097], [8.114, 10.37, 20.516], [9.436, 3.647, 16.643], [7.107, 8.513, 18.774], [7.738, 3.268, 13.399], [8.106, 0.006, 18.399], [2.86, 3.379, 20.513], [9.37, 10.374, 22.096], [8.074, 5.129, 22.47], [8.076, 1.629, 22.472], [3.219, 6.919, 18.33], [2.82, 5.133, 22.466], [9.779, 1.577, 15.169], [6.983, 1.651, 18.945], [6.701, 8.627, 21.0], [2.856, 6.886, 20.511], [0.335, 3.379, 20.704], [2.824, 1.63, 22.465], [4.112, 6.879, 22.095], [5.264, 1.626, 22.523], [5.248, 1.09, 16.194], [6.779, 1.17, 14.864], [8.074, 8.626, 22.473], [8.034, 2.667, 15.184], [10.056, 0.842, 13.363], [6.617, 10.222, 17.086], [4.754, 4.96, 13.516], [10.217, 8.026, 14.936], [8.424, 7.281, 12.91], [5.524, 8.807, 17.661], [1.791, 6.738, 16.87], [3.733, 0.981, 14.865], [6.89, 10.068, 13.26]]}, "structure_after_r2SCAN": {"cell_angstrom": [10.5, 10.5, 28.0], "elements": "O Si Si Si O O O Si O O O Si Si O Si O Si Si Si O Si O O Si O O O Si Si O O O O O Si O O Si O O Si O O O O Si O O Si O O O O Si O Si O O O Si Si O O Si O O O O O O O O Hf O O Hf O O O O Hf O O Hf Hf O Hf O O O Hf O Hf O O O O O Hf O Hf O O O Hf O O Hf O O Hf Hf O O Hf O O O O Hf Hf O O O O Hf O Hf O O Hf O O O Hf O O O Hf O Hf O O Hf Mg O Al O O Al O O Mg", "tags": "111000111110010001101110010110011100010110000011001010110000011100100001212122111212211222111112212121112212111121222211221111222212112222221121111111111", "positions_angstrom": [[3.821, 3.088, 12.665], [3.383, 2.408, 11.304], [6.258, 7.591, 9.479], [1.159, 3.825, 6.266], [6.919, 7.622, 6.281], [6.469, 1.469, 6.503], [10.381, 3.96, 10.115], [8.223, 3.277, 11.932], [9.733, 2.584, 12.216], [7.624, 0.247, 11.632], [4.938, 8.501, 13.343], [8.874, 3.632, 6.591], [10.361, 4.846, 8.766], [1.111, 9.986, 13.623], [3.841, 4.795, 6.07], [1.033, 4.197, 7.852], [7.846, 0.888, 7.18], [7.281, 1.073, 10.265], [4.621, 10.308, 10.142], [4.77, 3.497, 5.67], [7.187, 5.927, 12.015], [10.045, 1.204, 10.209], [1.084, -0.85, 16.289], [8.081, 8.376, 7.165], [1.217, 0.791, 8.502], [8.388, 4.849, 11.76], [1.856, 8.238, 7.683], [2.113, 9.698, 14.908], [0.481, 10.478, 9.666], [8.982, 2.022, 6.884], [10.392, 9.069, 9.135], [3.714, 0.758, 11.179], [5.428, 8.824, 10.254], [5.997, 5.132, 12.643], [2.26, 1.358, 7.4], [3.602, 4.779, 7.669], [3.718, 9.927, 8.893], [9.1, 8.007, 13.426], [2.317, 4.683, 5.477], [7.616, 2.639, 10.587], [1.196, 9.008, 12.259], [7.567, 8.204, 8.725], [1.594, 2.268, 6.251], [10.159, 4.002, 5.64], [4.715, 6.122, 5.748], [6.066, 3.047, 6.554], [6.758, 6.605, 10.623], [5.718, 0.937, 9.945], [0.318, 7.854, 8.159], [0.245, 6.421, 8.932], [-0.211, 8.192, 12.306], [8.157, 9.908, 6.624], [1.742, 2.42, 11.161], [4.162, 3.597, 8.611], [8.378, 9.402, 13.705], [3.584, 7.654, 13.41], [7.372, 3.883, 6.029], [3.384, 2.216, 8.212], [7.768, 0.681, 8.766], [3.17, 9.232, 7.517], [5.41, 7.195, 6.758], [3.967, 3.53, 10.204], [4.947, 3.889, 14.913], [0.194, 2.565, 10.861], [5.585, 6.609, 8.273], [2.811, 0.039, 6.623], [1.224, 10.019, 11.015], [9.612, 7.793, 7.038], [8.996, 4.578, 7.914], [4.389, 8.449, 6.826], [5.712, 3.369, 8.126], [3.604, 6.058, 13.49], [3.291, 9.462, 21.995], [2.53, 8.127, 12.199], [4.763, 9.463, 20.61], [2.305, 9.484, 18.305], [1.998, 7.719, 22.367], [7.284, 5.961, 20.415], [8.532, 0.946, 18.02], [3.48, 7.806, 18.886], [-0.478, 0.619, 16.757], [7.287, 2.462, 20.416], [2.66, 8.2, 14.719], [3.291, 2.462, 21.997], [5.875, 4.215, 20.901], [0.975, 7.829, 18.502], [-0.508, 4.326, 17.296], [4.758, 5.963, 20.607], [-0.808, 0.712, 22.418], [-0.808, 7.713, 22.42], [4.952, 4.469, 16.73], [0.521, 2.472, 16.891], [7.285, 2.551, 18.298], [3.221, 4.04, 17.879], [3.327, 0.981, 17.864], [2.038, 9.463, 20.409], [4.439, 7.711, 22.423], [8.634, 4.154, 18.769], [8.543, 2.462, 21.998], [4.048, 6.323, 17.034], [0.625, 4.217, 20.896], [0.857, 4.244, 18.816], [6.515, 5.669, 16.611], [9.092, 6.269, 17.381], [0.628, 0.714, 20.894], [-0.493, 5.965, 20.605], [9.129, 9.15, 17.285], [5.878, 0.712, 20.903], [3.676, 9.169, 16.891], [0.857, 0.592, 18.712], [-0.136, 7.609, 16.627], [7.379, 5.834, 18.308], [4.763, 2.463, 20.61], [5.872, 2.308, 16.784], [0.627, 7.715, 20.893], [-0.488, 9.464, 20.604], [-0.81, 4.214, 22.42], [4.436, 4.214, 22.423], [6.023, 4.22, 18.74], [2.032, 2.427, 18.29], [8.541, 5.963, 21.997], [7.289, 9.456, 20.417], [8.328, 3.27, 16.506], [6.303, 7.653, 18.714], [7.461, 2.784, 13.268], [7.377, -0.851, 18.28], [2.036, 2.465, 20.413], [8.546, 9.46, 21.996], [7.25, 4.215, 22.371], [7.252, 0.715, 22.372], [2.402, 6.025, 18.242], [1.996, 4.218, 22.366], [9.013, 1.101, 15.097], [6.186, 0.724, 18.829], [5.877, 7.713, 20.9], [2.031, 5.972, 20.411], [-0.489, 2.465, 20.605], [2.0, 0.715, 22.366], [3.288, 5.964, 21.996], [4.44, 0.712, 22.423], [4.732, 0.381, 16.297], [6.095, 0.588, 14.769], [7.25, 7.712, 22.373], [7.237, 2.19, 15.084], [9.08, 0.577, 13.003], [6.034, 9.3, 16.896], [4.512, 4.566, 13.326], [9.828, 7.466, 14.779], [7.916, 7.03, 12.943], [4.78, 7.912, 17.564], [1.008, 5.835, 16.755], [3.156, 0.408, 15.066], [6.455, 9.674, 13.194]]}, "run_times": ["melt and quench of 2 cells with the learned potential PET-MAD, 64 runs (153 atoms): 1,910 to 5,342 s each on 4 vCPUs (AMD EPYC, Intel Xeon).", "r²SCAN relaxation, 128 runs (153 atoms): 105 to 599 s each on 16 vCPUs (AMD EPYC, Intel Xeon).", "HSE06 single point, 3 runs (153 atoms): 315 to 392 s each on 16 vCPUs (AMD EPYC)."]}